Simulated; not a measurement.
{"formula": "CaCu2GaF8", "space_group": "C2/m", "property": "relaxed structure and formation energy", "method": {"name": "r²SCAN+U (U = 3 eV on Cu)", "program": "dft", "known_error": "On oxides, oxysalts and halides of mono- and divalent Cu in our tests, each left out of the fit of its elements' energies, it missed measured formation enthalpies by 0.02 eV per atom on average. Its competing phases and elements may have used one too. Put on one zero, their energies agreed within 0.13 meV per atom in nine of ten, but about one magnetic run in fifty ended in another state."}, "notes": ["A learned potential took the relaxation's first steps, and DFT finished it. No distortion of lower symmetry was looked for, except any that an order of spins or orbitals brings, so the crystal may be unstable against one.", "The hull is built from a list of measured and predicted phases of these elements, in the same method. Most of those were relaxed by a learned potential and then loosely by DFT, which in a few left the potential's cell as it was.", "The energies of the metals with a U, and of O₂, F₂ and Cl₂, each have a shift that is fitted to measured formation enthalpies.", "The states at the Fermi level are averaged over about 0.1 eV.", "A label such as F1 counts that element's sites, in the structure's order.", "The formation energy is relative to fcc Ca, Cu's fitted energy, α-Ga and F₂'s fitted energy.", "Our list of phases has no other structure of this formula, so none was compared.", "r²SCAN+U can choose the wrong magnetic order, or give one to a crystal that really has none."], "caution": "Some of these results are doubtful; see the notes after them.", "structure": {"cell": {"a": 6.861, "b": 6.773, "c": 6.601, "beta": 94.68}, "sites": [["Ca", "2a", 0, 0, 0], ["Cu", "4i", 0.4838, 0, 0.743], ["Ga", "2c", 0, 0, 0.5], ["F", "4i", 0.2777, 0, 0.5145], ["F", "4i", 0.3194, 0, 0.0241], ["F", "8j", 0.0049, 0.1896, 0.7129]], "relaxed_in": "r²SCAN+U (U = 3 eV on Cu)", "before_relaxation": {"source": "a calculated one from the Alexandria database", "space_group": "C2/m", "cell": {"a": 7.014, "b": 6.847, "c": 6.731, "beta": 95.92}, "sites": [["Ca", "2a", 0, 0, 0], ["Cu", "4i", 0.4835, 0, 0.7439], ["Ga", "2c", 0, 0, 0.5], ["F", "4i", 0.2751, 0, 0.5216], ["F", "4i", 0.3173, 0, 0.0296], ["F", "8j", 0.0032, 0.1899, 0.7146]]}}, "values": {"formation_energy_eV_per_atom": -2.665, "energy_above_hull_meV_per_atom": 87, "band_gap_eV": 0.0, "states_at_fermi_level_per_eV_per_atom": 0.5, "unenhanced_sommerfeld_coefficient_mJ_per_K2_per_mol_of_atoms": 1.17, "density_g_per_cm3": 4.22, "volume_Å3_per_atom": 12.74, "magnetic_order": "ferromagnetic", "kind_of_order_is_decided_in_this_method": false, "net_moment_μB_per_formula_unit": 1.0, "dimensions_of_bonding": 3, "is_polar": false, "nearest_neighbours_Å": {"Ga–F": 1.9, "Cu–F": 1.96, "Ca–F": 2.18}, "neighbours": {"Ca": "6 F (2 at 2.18 and 4 at 2.29 Å) [CaF₆ octahedron, angles 68 to 112°]", "Cu": "6 F at 1.96 to 2.45 Å [CuF₆ octahedron, uneven bonds, angles 73 to 105°]", "Ga": "6 F at 1.90 Å [GaF₆ octahedron, angles 85 to 95°]", "F1": "1 Ga at 1.90 Å and 2 Cu at 1.98 and 2.45 Å", "F2": "2 Cu at 1.96 and 2.25 Å and 1 Ca at 2.18 Å", "F3": "1 Ga at 1.90 Å, 1 Cu at 2.12 Å and 1 Ca at 2.29 Å"}, "shortest_distances_of_other_pairs_Å": {"Cu–Cu": 3.23, "Ca–Ga": 3.3, "Cu–Ga": 3.57, "Ca–Cu": 3.79}, "lowest_mixture_of_other_formulas": [{"formula": "CaCuF4", "space_group": "I4/mcm", "share_of_atoms": 0.5, "formation_energy_eV_per_atom": -3.088, "structure_is_from": "the Materials Project"}, {"formula": "GaF3", "space_group": "R-3c", "share_of_atoms": 0.333, "formation_energy_eV_per_atom": -2.918, "structure_is_from": "the Materials Project"}, {"formula": "CuF2", "space_group": "P2_1/c", "share_of_atoms": 0.125, "formation_energy_eV_per_atom": -1.878, "structure_is_from": "the Materials Project"}, {"formula": "Cu", "share_of_atoms": 0.042}], "energy_above_that_mixture_meV_per_atom": 87}, "notes_on_the_results": {"notes": ["Through its 6 F, Ca shares edges with 2 Ga, and corners with 8 Cu. Through its 6 F, Cu shares edges with 2 Cu, and corners with 4 Ca and 4 Ga. Through its 6 F, Ga shares edges with 2 Ca, and corners with 8 Cu.", "The lowest calculated mixture of competing phases rests on the fitted energy of Cu, with which that metal's compounds are usually off by 0.1 eV for each of its atoms, and seldom by over 0.3. Alloys and other metal-rich compounds of Cu are left out in r²SCAN+U, and one of them might lower the mixture.", "The magnetic order is undecided, since the lowest states are too close to rank with confidence.", "Occupations of the d shells' natural orbitals, out of 1 for each spin, with U = 3 eV on Cu: Cu, majority 1.00 × 4, 0.99 and minority 1.00 × 3, 0.99, 0.57.", "The electrons with a U may settle in several states, and this is the lowest that a search found in this cell.", "Its Fermi level lies about 0.2 eV above a gap of about 1.7 eV, with 1 electron between them for every 12 atoms, and about 0.2 eV below a gap of about 1.6 eV, with 1 hole between them for every 12 atoms.", "The crystal comes out as a metal with its U, which suits insulators: a U favours moments, and an order of charges or orbitals that would open a gap can be missed."]}, "run_times": {"relaxation_and_ground_state": ["The learned potential PET-MAD, first guess at the structure, which DFT may not use (12 atoms): 12 s on 4 vCPUs (Intel Xeon).", "r²SCAN+U single point, 5 runs (12 atoms): from 8 s (32 k-points, spin-polarised, light settings) to 19 s (192 k-points, light settings) on 4 vCPUs (AMD EPYC), summing to 72 s.", "r²SCAN+U single point, 22 runs (spin-polarised): from 8 s (12 atoms, 192 k-points, light settings) to 62 s (24 atoms, 300 k-points) on 16 vCPUs (AMD EPYC), summing to 7.3 min.", "r²SCAN+U search for the lowest filling of the orbitals, 2 runs (12 atoms, 18 k-points, spin-polarised, light settings): 9 to 29 s each on 4 vCPUs (AMD EPYC).", "r²SCAN+U relaxation, 2 runs (spin-polarised): 30 s (12 atoms, 256 k-points, 7 steps) and 2.0 min (24 atoms, 300 k-points, 6 steps) on 16 vCPUs (AMD EPYC).", "r²SCAN+U single point with band energies, 3 runs (12 atoms, 600 k-points, spin-polarised): from 17 s (bands at 8 k-points) to 43 s (bands at 411 k-points) on 16 vCPUs (AMD EPYC), summing to 84 s.", "Together these used 3.1 vCPU-hours."]}}